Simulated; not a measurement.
{"formula": "NbMn2Al5", "space_group": "I4/mmm", "property": "optical response and colour of a metal", "method": {"name": "r²SCAN", "program": "dft", "known_error": "In our tests on 21 metals, its reflectance near 633 nm missed the measured one by 4 percentage points in the median, but by 19 to 28 in copper, TiN and AuAl₂, and in an earlier test by 38 in VN."}, "notes": ["The spectrum is that of independent particles, without local fields or spin–orbit coupling. The free electrons' damping isn't calculated, but taken as 0.1 eV. The transitions between bands are smeared by 0.1 eV, and their lifetimes, which would smooth peaks and dips, are left out.", "A reflectance is a flat surface's at normal incidence, and the colour is that of its mirror reflection in daylight. They and ε are means over polarisations. The film is free-standing and has that mean ε, and the sunlight is AM1.5G. The sphere is far smaller than the wavelength, and a value for a range is a mean over photon energy.", "These are the figures of the magnetic order that is given, and can change much with that order. The plasma energy and colour can be far off if the moments are false.", "The lowest plasmon is taken as the first energy at which ε₁ rises through zero with an ε₂ under 2, or under 5 if that zero is sharp. The strongest peak of energy loss can lie far higher. Over 8 eV ε₁ often grazes zero, so the plasmon can be many eV wide, and another zero could have counted. Its energy hasn't been tested against measurement.", "The remaining notes are on the crystal's structure and ground state.", "r²SCAN can give a metal moments that are too large, or that the real one lacks, and can choose the wrong order."], "structure": {"cell": {"a": 3.888, "c": 15.349}, "sites": [["Nb", "2a", 0, 0, 0], ["Mn", "4e", 0, 0, 0.2454], ["Al", "2b", 0, 0, 0.5], ["Al", "8g", 0, 0.5, 0.1369]], "relaxed_in": "r²SCAN", "starting_structure": "a calculated one from the Alexandria database"}, "values": {"unscreened_plasma_energy_of_free_electrons_eV": 3.01, "least_unscreened_plasma_energy_over_polarisations_eV": 2.71, "polarisation_of_plasmon_and_onset": "across c", "lowest_plasmon_eV": 17.68, "interband_onset_eV": null, "reflectance_percent": {"450 nm": 51, "550 nm": 52, "633 nm": 54, "650 nm": 55}, "permittivity_at_633_nm": {"ε1": 3.1, "ε2": 23}, "interband_ε2": {"0.5 eV": 39, "0.75 eV": 37, "1 eV": 32, "1.25 eV": 28, "1.5 eV": 29, "2 eV": 23, "3 eV": 15, "5 eV": 13}, "colour_CIELAB": {"L*": 77, "a*": 1, "b*": 1, "C*": 2}, "sunlight_absorbed_by_an_opaque_piece_percent": 45, "daylight_through_a_10_nm_film_percent": 21, "width_of_hyperbolic_range_eV": 0.0, "absorption_of_a_small_sphere_in_water_um2_per_um3": {"400 to 700 nm": 13, "700 to 1350 nm": 4.3}, "mean_interband_ε2_from_800_to_2500_nm": 32}, "ground_state": {"method": "r²SCAN", "program": "dft", "energy_above_hull_meV_per_atom": 35, "magnetic_order": "ferromagnetic"}, "notes_on_the_results": {"notes": ["The free electrons' plasma energy is 3.01 eV (3.2 across c and 2.7 along c). The plasmon is given for light polarised across c, where the crystal conducts best. That polarisation's ε₁ first rises through zero at 0.55 eV, but with an ε₂ of 42 that is too damped to count as a plasmon. The lowest zero that is sharp, or has little loss, is the plasmon at 17.68 eV.", "For light polarised across c, the ε₂ of the transitions between bands is already over 1 at 0.3 eV, the lowest energy that is looked at, so no onset is given. A clear window, in which it stays under 1 just above the plasmon, is looked for only where the plasmon lies under 5 eV.", "At 633 nm, depending on the polarisation, it reflects 53% across c and 56% along c, a contrast of 3 points.", "The absorption of a small sphere of it in water has no strong, clear peak between 0.5 and 5 eV, but rises to 39 μm² per μm³ by 5 eV. The sphere's plasmon needs ε₁ near −3.5 and a small ε₂.", "From 2.64 eV to 3.45 eV, ε₁ is negative for one polarisation and positive for another, and that is the widest of several such stretches. But to count as hyperbolic it has to be larger in size than ε₂ in both, and no such range is 0.05 eV wide. Within that stretch it comes nearest at 3.08 eV, where ε is 2.9 + 14i across c and −5.9 + 15i along c."]}, "run_times": {"this_property": ["r²SCAN single point with independent-particle optics (8 atoms, 784 k-points, 392-point k-mesh for the optics, 84 bands, k·p interpolation between the k-points, spin-polarised): 58 s on 4 vCPUs (AMD EPYC)."]}}